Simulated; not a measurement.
{"formula": "Ba2FeSbS5", "space_group": "Pnma", "property": "surface energy and band edges", "of": {"face": "(0 1 0)", "termination": "Ba, with S at 0.37 Å beneath it as cut"}, "method": {"name": "r²SCAN+rVV10 on a slab", "program": "dft", "known_error": "Magnets with a gap are untested, and on ten faces of other crystals ionisation energies were on average 0.8 eV too low in r²SCAN and 0.4 eV off in HSE06, and up to 1.7 and 1.1 too low."}, "notes": ["The slab was started in the crystal's magnetic order, and no other was tried at the face.", "The moments are sizes, for each element's outermost atoms, however deep those lie. Each is within a sphere whose radius is about 0.4 of its atom's shortest bond, so a change in that bond at the face changes the value by that alone.", "The cut parts a slightly buckled plane of atoms, and a face that ends in the whole plane can have very different values.", "The slab's atoms weren't shaken in DFT, so any distortion that orders the orbitals at the face may have been missed. In our tests with a U on six faces whose ions have a choice of orbitals, shaking lowered two surface energies, by 12 and 23%.", "The slab is bare and stoichiometric. A learned potential (PET-OMat) chose its cut and starting positions, from which r²SCAN+rVV10 relaxed it, with its middle held. A reconstruction may have been missed.", "The values leave out spin–orbit coupling.", "The remaining notes are on the crystal's structure and ground state.", "Without a U, the gap in r²SCAN+rVV10 of a compound with moments on an open d shell can be several times too narrow.", "r²SCAN+rVV10 can choose the wrong magnetic order, or give one to a crystal that really has none."], "values": {"surface_energy_J_per_m2": 0.54, "ionisation_energy_eV": 3.59, "electron_affinity_eV": 2.25, "gap_at_face_eV": 1.33, "tensile_surface_stress_averaged_over_directions_N_per_m": 0.0, "outer_atoms_move_out_from_slab_middle_A": {"Ba": -0.36}, "moment_within_spheres_of_topmost_atoms_μB": {"Fe": 3.5}, "their_moment_within_spheres_in_the_crystal_μB": {"Fe": 3.46}}, "structure": {"cell": {"a": 12.097, "b": 8.847, "c": 8.906}, "sites": [["Ba", "8d", 0.1768, 0.0075, 0.12], ["Fe", "4c", 0.4051, 0.25, 0.3282], ["Sb", "4c", 0.4781, 0.25, 0.9792], ["S", "4c", 0.0063, 0.25, 0.9665], ["S", "4c", 0.2256, 0.25, 0.3841], ["S", "4c", 0.2893, 0.25, 0.8815], ["S", "8d", 0.0543, 0.5489, 0.678]], "relaxed_in": "r²SCAN+rVV10", "starting_structure": "a measured one from the Crystallography Open Database", "slab": {"atoms": 216, "thickness_A": 26.5, "surface_cell": {"a": 8.91, "b": 24.19, "gamma": 90.0}}}, "ground_state": {"method": "r²SCAN+rVV10", "program": "dft", "energy_above_hull_meV_per_atom": 0, "magnetic_order": "antiferromagnetic"}, "notes_on_the_results": {"notes": ["A calculation of the band edges in HSE06 failed.", "The cut breaks 11.1 Ba–S (3.27 to 3.32 Å) bonds per nm², besides 3.7 Sb–S (3.13 Å) contacts, for the two new faces together."]}, "run_times": {"this_property": ["The learned potential PET-OMat, first guess at the structure, which DFT may not use (72 atoms): 13 s on 4 vCPUs (AMD EPYC).", "The learned potential PET-OMat, screening and relaxations of candidate slabs, 5 runs: from 10 s (at most 96 atoms) to 6.9 min (at most 200 atoms, 5 faces) on 16 vCPUs (AMD EPYC), summing to 13 min.", "r²SCAN+rVV10 relaxation in a fixed cell, 4 runs (spin-polarised, cell with vacuum): from 76 s (72 atoms, 2 k-points, 6 steps) to 3.8 min (144 atoms, 2 k-points, 5 steps) on 16 vCPUs (AMD EPYC), summing to 12 min.", "r²SCAN+rVV10 relaxation in a fixed cell, 2 runs (216 atoms, spin-polarised, cell with vacuum, 4 steps): 2.2 min (1 k-point) and 3.7 min (2 k-points) on 32 vCPUs (AMD EPYC).", "r²SCAN+rVV10 single point, 11 runs (spin-polarised): from 38 s (72 atoms, 9 k-points) to 5.5 min (216 atoms, 3 k-points, cell with vacuum) on 16 vCPUs (AMD EPYC), summing to 24 min.", "r²SCAN+rVV10 single point (216 atoms, 4 k-points, spin-polarised, cell with vacuum): 8.0 min on 32 vCPUs (Intel Xeon).", "r²SCAN+rVV10 single point with band energies (216 atoms, 4 k-points, bands at 14 k-points, spin-polarised, cell with vacuum): 25 min on 32 vCPUs (Intel Xeon).", "r²SCAN+rVV10 single point with band energies, 3 runs (spin-polarised): from 26 s (72 atoms, 9 k-points, bands at 1 k-point) to 20 min (216 atoms, 3 k-points, bands at 11 k-points, cell with vacuum) on 16 vCPUs (AMD EPYC), summing to 33 min.", "HSE06 single point with band energies (72 atoms, 2 k-points, bands at 1 k-point, spin-polarised): 37 s on 32 vCPUs (AMD EPYC).", "HSE06 single point, 2 runs (spin-polarised, cell with vacuum): 5.2 min (72 atoms, 2 k-points) and 10 min (144 atoms, 1 k-point) on 16 vCPUs (AMD EPYC).", "HSE06 single point, out of memory (144 atoms, 2 k-points, spin-polarised, cell with vacuum): 19 s on 16 vCPUs (AMD EPYC).", "Together these used 47 vCPU-hours.", "These runs were for 3 cuts of its faces together."]}}